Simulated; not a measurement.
{"formula": "VPd5Zn", "space_group": "P4/mmm", "property": "magnetocrystalline anisotropy and orbital moments", "method": {"name": "r²SCAN with spin–orbit coupling, in the projected form, by second variation, summed by tetrahedra", "program": "dft", "known_error": "On 20 ferromagnetic metals in our tests, given their measured structures and orders, it had the measured easy direction for 16 and the anisotropy constant within a factor of two for 10, but another order can reverse its sign. r²SCAN has no unique form for spins that can tilt. On 60 random magnets with small cells, in the DFT code but with smearing, older PAW data and coarser k-meshes, the spin–orbit part in its multicollinear form, which we trust less, differed from the projected form's by a median of 21%, and had the other sign for 6. In the projected form, second variation came within 10% of self-consistent runs for 56 of the 58 of those that had both."}, "notes": ["In the calculated order, spins are opposed in all of the V–V pairs at 3.92 Å and in none at 5.54 Å. The real crystal's pattern can be another.", "The anisotropy is for 0 K, and includes the dipolar energy. We haven't tested the orbital moments against measurements.", "The remaining notes are on the crystal's structure and ground state.", "r²SCAN can give a metal moments that are too large, or that the real one lacks, and can choose the wrong order."], "structure": {"cell": {"a": 3.917, "c": 6.969}, "sites": [["V", "1a", 0, 0, 0], ["Pd", "1c", 0.5, 0.5, 0], ["Pd", "4i", 0, 0.5, 0.2693], ["Zn", "1d", 0.5, 0.5, 0.5]], "relaxed_in": "r²SCAN", "starting_structure": "a calculated one from the Alexandria database"}, "values": {"anisotropy_constant_MJ_per_m3": 0.069, "anisotropy_energy_meV_per_magnetic_atom": 0.046, "easy_axis": "c", "direction_is_clear_of_the_k_point_error": true, "orbital_moments_μB": {"spins along c": {"V": 0.016}, "spins along a": {"V": 0.017}}}, "ground_state": {"method": "r²SCAN", "program": "dft", "energy_above_hull_meV_per_atom": 87, "magnetic_order": "antiferromagnetic"}, "notes_on_the_results": {"notes": ["Spin–orbit coupling is added to the collinear state by second variation. In r²SCAN the spin moments within atomic spheres are V ±1.56 μB.", "The easy axis is c. Spins at right angles to it, along a, cost 0.046 meV per magnetic atom more, so K = 0.069 MJ/m³, to within about 0.020 from the k-points and how they are summed.", "In meV per magnetic atom, the energy along a less that along c is made of +0.043 from spin–orbit coupling in second variation with smearing, −0.002 from removing the smearing and +0.005 from the dipolar fields between the atoms (without a sample's shape). Half the change in each element's spin–orbit energy is V +0.030, Pd +0.001, Zn +0.009. That splits what two elements cause together equally between them, and would add up to the first part if second order were exact.", "Orbital moments are means over a site's atoms, projected on orthogonalised (Löwdin) atomic orbitals, in second variation, and positive where parallel to the atom's spin.", "The dipolar part is summed over the spin density of the run without spin–orbit coupling. It leaves out each atom's field on itself, taking an atom to be all the points that lie nearest to it.", "In its projected form, r²SCAN sees the spin density only along the direction that is being tested, so a tilt of the spins away from that direction has no exchange field.", "The finest k-mesh has 1,728 points. The directions' energies are summed on it by tetrahedra, which have no smearing but converge more slowly with the k-mesh. The density, the spin and orbital moments and the elements' shares have a Gaussian smearing of 0.1 eV. The PAW data and the cutoff, of 429 eV, are the defaults of the DFT code."]}, "run_times": {"this_property": ["r²SCAN single point (14 atoms, 216 k-points, spin-polarised): 77 s on 4 vCPUs (Intel Xeon).", "NumPy and SciPy, dipolar sum over the spin density: 14 s on 4 vCPUs (Intel Xeon).", "r²SCAN single point with force-theorem magnetic anisotropy, continued from the converged state (14 atoms, 216 k-points, 1,728-point k-mesh for the non-self-consistent bands, spin-polarised): 8.5 min on 4 vCPUs (Intel Xeon).", "Together these used 40 vCPU-minutes."]}}